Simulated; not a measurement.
{"formula": "MnPSe3", "space_group": "R-3", "property": "relaxed structure and ground state", "method": {"name": "rev-vdW-DF2", "program": "VASP 6.6.1", "in_general": "The crystal is relaxed with density functional theory in VASP, a plane-wave PAW code, using rev-vdW-DF2, a nonlocal van der Waals functional, with spin. DFT starts from a learned potential's guess (PET-MAD or PET-OMat) where that lies near the starting structure, and from the starting structure too where the guess goes far. A few collinear magnetic orders are tried wherever a moment survives, and the relaxation keeps the starting symmetry unless such an order lowers it. All this is at 0 K, for perfectly ordered crystals, without zero-point energy, spin–orbit coupling or a Hubbard U. VASP gives the energies, forces and stresses, and our own optimiser moves the atoms and the cell, with the stress corrected for the finite cutoff.", "caveats": ["This functional's exchange is a GGA's, which makes a magnetic insulator's gap far too narrow, or closes it. In our test rev-vdW-DF2 gave NiCl₂ 1.0 eV, where HSE06 gave 4.2."]}, "notes": ["This functional's exchange is a GGA's, which makes a magnetic insulator's gap far too narrow, or closes it. In our test rev-vdW-DF2 gave NiCl₂ 1.0 eV, where HSE06 gave 4.2."], "structure": {"cell": {"a": 6.349, "c": 19.764}, "sites": [["Mn", "6c", 0, 0, 0.1676], ["P", "6c", 0, 0, 0.4434], ["Se", "18f", -0.0071, 0.3291, 0.2522]], "relaxed_in": "rev-vdW-DF2", "starting_structure": "a calculated one from the Materials Project", "before_relaxation": {"space_group": "R-3", "cell": {"a": 6.4, "c": 20.716}, "sites": [["Mn", "6c", 0, 0, 0.1676], ["P", "6c", 0, 0, 0.4464], ["Se", "18f", 0.0017, 0.3378, 0.2488]]}}, "values": {"volume_Å3_per_atom": 23.0, "density_g_per_cm3": 4.66, "formation_energy_eV_per_atom": -0.237, "band_gap_eV": 0.77, "least_direct_gap_eV": 0.94, "magnetic_order": "antiferromagnetic", "net_spin_moment_μB_per_formula_unit": 0.0, "largest_atomic_spin_moment_μB": 4.15}, "notes_on_the_results": {"notes": ["Relaxed MnPSe₃: space group R-3, 10 atoms in the primitive cell, 23.00 Å³ per atom, 4.66 g/cm³", "Neighbours: Mn has 6 Se at 2.69 Å [MnSe₆ octahedron, angles 84 to 96°]. P has 3 Se at 2.23 Å and 1 P at 2.24 Å. Se has 1 P at 2.23 Å and 2 Mn at 2.69 Å. The shortest Mn–Mn distance is 3.67 Å.", "The strongest bonds, judged by their lengths, form layers, and the shortest contact between those is Se–Se at 3.83 Å.", "Formation energy: −0.237 eV per atom, from antiferromagnetic γ-Mn (space group I4/mmm, not its usual form), black P (space group Cmce; measured enthalpies usually start from red P or else from white P, which lies higher) and trigonal Se (space group P3_121).", "Magnetism: antiferromagnetic, with no net moment. Spins are opposed in all of the Mn–Mn pairs at 3.67 Å. The spins form alternating (101) layers, 1.8 to 3.5 Å apart. The moments within atomic spheres, whose radii are about 0.4 of each atom's shortest bond and so grow with it, are Mn ±4.15 μB.", "This is the lowest state found from eight collinear starts. On the structure relaxed from parallel spins, rougher runs with fewer k-points give the states these energies in meV per Mn, by the share of Mn–Mn pairs that are opposed: this order (all at 3.66 Å and all at 6.63 Å), −80; all at 3.66 Å and none at 6.63 Å, −78; 1/3 at 3.66 Å and all at 6.63 Å, −48; 1/3 at 3.66 Å and none at 6.63 Å, −48; parallel, 0. With each relaxed and with the full k-points, this state lies 84 meV per Mn below parallel spins. The list leaves out further states, from −41 up. In the list, the state at 0 is a metal.", "Band gap (rev-vdW-DF2): 0.77 eV, indirect, from a point near k = (0.27, −0.14, 0.2) to a point near k = (0.34, 0.31, 0.16). The least direct gap is 0.94 eV, at a point near k = (0.57, −0.26, 0.72). Here k is in the reciprocal axes of the conventional cell."]}, "run_times": {"this_calculation": ["VASP, rev-vdW-DF2 single point, 4 runs (10 atoms, spin-polarised, light settings): from 51 s (25 k-points) to 1.9 min (100 k-points) on 16 vCPUs (AMD EPYC), summing to 5.9 min.", "VASP, rev-vdW-DF2 single point, 6 runs (20 atoms, spin-polarised, light settings): from 2.2 min (50 k-points) to 11 min (64 k-points) on 32 vCPUs, summing to 30 min.", "The learned potential PET-OMat, finite-difference Hessian to precondition DFT's relaxation, 5 runs (10 atoms): 8 to 13 s each on 4 vCPUs (AMD EPYC), summing to 48 s.", "VASP, rev-vdW-DF2 relaxation, 5 runs (10 atoms, spin-polarised): from 4.3 min (50 k-points, 4 steps) to 14 min (81 k-points, 7 steps) on 16 vCPUs (AMD EPYC), summing to 40 min.", "VASP, rev-vdW-DF2 single point with band energies (10 atoms, 98 k-points, bands at 174 k-points, spin-polarised): 5.3 min on 16 vCPUs (Intel Xeon).", "Together these used 30 vCPU-hours."]}}